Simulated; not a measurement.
{"formula": "Li2Mn3O7", "space_group": "P-1", "property": "effective masses", "method": {"name": "r²SCAN+U without spin–orbit coupling or phonons, as the bare bands' conductivity masses, averaged over each edge's carriers at 300 K", "program": "The DFT code and BoltzTraP2 26.3.1"}, "notes": ["A carrier's mass is the harmonic mean over directions.", "The distance to the next band is the least at one k-point, among the states within 0.1 eV of the edge.", "A density-of-states mass is that of one band with both spins which would hold as many carriers.", "The moments are held in their order, which a real crystal may have lost at 300 K. Another order, even of nearly the same energy, can halve or double a heavy mass.", "These masses can depend strongly on the U, and with the same U two codes differed by a quarter in one of our tests. Real carriers in such a crystal may hop as small polarons, which are left out.", "Coordinates of k are in the reciprocal axes of the conventional cell.", "The remaining notes are on the crystal's structure and ground state.", "In our tests on oxides, the gap in r²SCAN with a U missed measured ones by 0.5 eV on average, and was about as often too wide as too narrow.", "r²SCAN+U can choose the wrong magnetic order, or give one to a crystal that really has none."], "caution": "Some of these results are doubtful; see the notes after them.", "structure": {"cell": {"a": 5.913, "b": 6.406, "c": 7.513, "alpha": 104.05, "beta": 111.72, "gamma": 104.92}, "sites": [["Li", "2i", 0.2216, 0.2224, 0.0687], ["Li", "2i", 0.2194, 0.3475, 0.5323], ["Mn", "2i", 0.1423, 0.6421, 0.2218], ["Mn", "2i", 0.2828, 0.7765, 0.9219], ["Mn", "2i", 0.4197, 0.9208, 0.641], ["O", "2i", 0.0764, 0.3604, 0.2566], ["O", "2i", 0.0831, 0.7884, 0.4308], ["O", "2i", 0.2107, 0.9122, 0.1433], ["O", "2i", 0.2147, 0.5072, 0.9907], ["O", "2i", 0.3483, 0.0528, 0.8619], ["O", "2i", 0.3967, 0.6747, 0.7301], ["O", "2i", 0.4963, 0.2034, 0.5746]], "relaxed_in": "r²SCAN+U (U = 1.7 eV on Mn)", "starting_structure": "a calculated one from the Materials Project"}, "values": {"electron_mass_mₑ": 1.9, "electron_masses_by_direction_mₑ": {"at 16° from [110]": 1.6, "at 18° from [101]": 1.8, "at 17° from [1−1−1]": 2.4}, "electron_density_of_states_mass_mₑ": 2.7, "effective_density_of_conduction_states_at_300_K_per_cm3": 1.1e+20, "conduction_bottom_at": "near k = (0.08, −0.16, 0.4)", "distance_to_the_next_conduction_band_of_its_spin_eV": 0.06, "distance_to_the_conduction_bottom_of_the_other_spin_eV": 0.45, "hole_mass_mₑ": 11, "hole_masses_by_direction_mₑ": {"at 20° from b": 6.1, "at 11° from a": 12, "at 10° from the normal to the ab plane": 45}, "hole_density_of_states_mass_mₑ": 6.2, "effective_density_of_valence_states_at_300_K_per_cm3": 3.9e+20, "valence_top_at": "zone-boundary point k = (0.5, 0, −0.5)", "distance_to_the_next_valence_band_of_its_spin_eV": 0.13, "distance_to_the_valence_top_of_the_other_spin_eV": 0.48}, "ground_state": {"method": "r²SCAN+U", "program": "dft", "energy_above_hull_meV_per_atom": 18, "magnetic_order": "ferromagnetic", "kind_of_order_is_decided_in_this_method": false}, "notes_on_the_results": {"notes": ["The remaining notes are on the crystal's structure and ground state.", "The magnetic order is undecided, since the lowest states are too close to rank with confidence.", "The gap depends on the order: in r²SCAN+U and on the same k-points, another state, with opposed spins and no net moment, has a gap that is 0.21 eV wider."], "on_the_method": {"known_error": "We have no test on magnets or on bands as narrow as its holes', whose masses depend strongly on the functional and the U, and whose real carriers often hop as small polarons."}}, "run_times": {"this_property": ["r²SCAN+U single point with band energies, 6 runs (24 atoms, 240 k-points, spin-polarised): from 70 s (bands at 258 k-points) to 2.1 min (bands at 320 k-points) on 16 vCPUs (Intel Xeon), summing to 9.1 min.", "BoltzTraP2, band interpolation and Boltzmann transport (24 atoms, 10 bands, 624 irreducible k-points): 14 s on 4 vCPUs (Intel Xeon).", "Together these used 2.5 vCPU-hours."]}}